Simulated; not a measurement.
{"formula": "AuAlTe2", "space_group": "Ibam", "property": "orbital make-up of the electronic states", "method": {"name": "r²SCAN+rVV10, with Löwdin's projections of the states", "program": "our DFT code", "known_error": "In our tests on 61 crystals, our DFT code and VASP agreed within 0.05 eV on a centre and 1 point on a share nine times in ten, but another choice of orbitals often changes a share by 10 to 60% of itself, and typically moves a centre by 0.1 eV, or by 0.3 for an early metal's d and 0.7 for a metal's p."}, "notes": ["Our DFT code projects the states on free atoms' orbitals, made orthogonal by Löwdin's method, and our own script averages over energy, so counts and shares are approximate.", "A shell's centre is the mean energy of the middle 80% of its filled states, over all its element's atoms, and its marks are the means around their 10% and 90% points. Its count includes its share of the bonds, so a formally empty shell has one too.", "Energies are from the valence-band top, and states are counted down to −12 eV, or −17 for Al 3p, Te 5s and Te 5p. A shell may have gaps between its marks, so its centre is a mean and needn't be a level. Weight in a distant band can pull a mark far out, and the centre too.", "The shares of the highest filled and the lowest empty state are means over any states that are degenerate with them. Those within 0.3 eV can differ, since a flatter band nearby can outweigh that state.", "These states are calculated without spin–orbit coupling, which would split Au 5d and Te 5p.", "The remaining notes are on the crystal's structure and ground state.", "Without spin–orbit coupling, a narrow gap in r²SCAN+rVV10 of a compound of Sb, Te, Hg or Tl can be too wide as well as too narrow."], "caution": "Some of these results are doubtful; see the notes after them.", "structure": {"cell": {"a": 7.119, "b": 9.928, "c": 6.623}, "sites": [["Au", "4c", 0, 0, 0], ["Al", "4b", 0.5, 0, 0.25], ["Te", "8j", 0.2004, 0.3496, 0]], "relaxed_in": "r²SCAN+rVV10", "starting_structure": "a calculated one from the Open Quantum Materials Database"}, "values": {"filled_shells": {"Au 5d": {"electrons_per_atom": 9.8, "centre_eV": -3.15, "lower_mark_eV": -4.6, "upper_mark_eV": -1.8}, "Al 3p": {"electrons_per_atom": 1.8, "centre_eV": null, "lower_mark_eV": null, "upper_mark_eV": -1.5}, "Te 5s": {"electrons_per_atom": 1.7, "centre_eV": -11.14, "lower_mark_eV": -12.1, "upper_mark_eV": -5.9}, "Te 5p": {"electrons_per_atom": 4.4, "centre_eV": -2.79, "lower_mark_eV": -5.4, "upper_mark_eV": -1.0}}, "shares_within_0.3_eV_of_the_valence_band_top_percent": {"Te 5p": 35, "Au 5d": 33, "Al 3p": 2, "Te 5s": 1, "the rest": 29}, "shares_within_0.3_eV_of_the_conduction_band_bottom_percent": {"Te 5p": 34, "Al 3p": 2, "Au 5d": 1, "the rest": 62}, "shares_of_the_highest_filled_state_percent": {"Au 5d": 34, "Te 5p": 32, "Al 3p": 1, "Te 5s": 1, "the rest": 32}, "shares_of_the_lowest_empty_state_percent": {"Te 5p": 34, "the rest": 66}}, "ground_state": {"method": "r²SCAN+rVV10", "program": "our DFT code", "energy_above_hull_meV_per_atom": 7, "magnetic_order": "none"}, "notes_on_the_results": {"notes": ["Part of Al 3p lies far down, among the s bands, which pull its lower mark down to −11.6 eV, and can pull its centre too, which comes out at −5.15 eV, so neither is given as a value.", "The rest of the states lies in shells that aren't named, such as most elements' outer s, or in no orbital, as between the atoms. At the conduction-band bottom it is so large that the named shells are a poor description. Most metals' empty p shells aren't projected on, so their neighbours' counts and shares take in part of that weight.", "The remaining notes are on the crystal's structure and ground state.", "Learned potentials relaxed some other structures of this formula and put them higher, and DFT didn't calculate them, so one may still be lower."]}, "run_times": {"this_property": ["Our DFT code, r²SCAN+rVV10 single point with density of states (8 atoms, 5×5×5 k-mesh, 10×10×10 k-mesh for the density of states): 18 s on 16 vCPUs (AMD EPYC)."]}}